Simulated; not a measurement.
{"formula": "Ni2VAl", "space_group": "Fm-3m", "property": "Raman spectrum", "method": {"name": "harmonic modes at Γ, from force constants by perturbation theory in r²SCAN", "program": "The DFT code, with our own scripts for the modes and their symmetries", "known_error": "In our tests on 8 metals, half of 23 measured Raman lines were met within 2.1%, but three were 13 to 15% off."}, "notes": ["The lines' areas aren't calculated.", "The k-points can move a metal's low modes far: in our tests a denser mesh raised one by half in one metal, and made a large imaginary one real in another."], "caution": "Some of these results are doubtful; see the notes after them.", "structure": {"cell": {"a": 5.748}, "sites": [["Ni", "8c", 0.25, 0.25, 0.25], ["V", "4a", 0, 0, 0], ["Al", "4b", 0.5, 0.5, 0.5]], "relaxed_in": "r²SCAN", "starting_structure": "a calculated one from the Materials Project"}, "values": {"lines_allowed_by_symmetry": 1, "strongest_line_cm-1": 126, "strongest_line_percent_of_area": null, "strongest_line_efficiency_1e-9_per_cm_per_sr": null, "total_efficiency_1e-9_per_cm_per_sr": null, "lines": [{"frequency_cm-1": 126, "symmetry": "T2g", "kinetic_energy_and_motion": "Ni 100%"}], "optical_modes_by_where_symmetry_allows_them": {"Raman": "T2g", "infrared": "2T1u"}}, "ground_state": {"method": "r²SCAN", "program": "dft", "energy_above_hull_meV_per_atom": 40, "magnetic_order": "none"}, "notes_on_the_results": {"notes": ["In r²SCAN the crystal has no gap, so any laser would be in resonance.", "A separate calculation of its harmonic spectrum, by frozen waves, found no imaginary mode at its own wavevectors."]}, "run_times": {"this_property": ["r²SCAN DFPT Γ-point phonons with their ground state (4 atoms, 16×16×16 k-mesh): 2.5 min on 16 vCPUs (AMD EPYC)."]}}